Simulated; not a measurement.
{"property": "binding energies and charge levels of a defect pair", "host": "wurtzite ZnO", "formula": "ZnO", "space_group": "P6_3mc", "defect": "Mg on a site of Zn next to a vacancy of Zn", "symbol": "Mg_Zn–v_Zn", "method": "The defects' values and the gaps are calculated by DFT, and not measured. The main ones are the hybrid HSE06's, with PBE0's and r²SCAN's beside them where those were obtained. The program is the DFT code, a plane-wave PAW code, at 420 eV, with one mean-value k-point in each supercell. In every functional the cell is held at r²SCAN's lattice, and the host's sites and the distances between them are r²SCAN's. At each charge r²SCAN relaxed many starts in the small cell (sites, bonds made or broken, spins and random moves), and the best of those in the main cell. HSE06 then relaxed the best few at the charges that might be stable, with further starts where a carrier might settle on one atom. PBE0, whose gap is wider, relaxed HSE06's lowest states again. Charged cells have Kumagai and Oba's correction (Phys. Rev. B 89, 195205), by our own code, with the static permittivity. Band edges are the perfect crystal's in the same functional, a hybrid's from a coarse mesh plus r²SCAN's change to a fine one, and they aren't shifted to the measured gap. As a check of the size, r²SCAN's lowest structures were relaxed again in the large cell. There is no spin–orbit coupling, dispersion term or vibrational energy. Each run's spin is collinear and fixed. Open shells with no net spin were tried only on dangling bonds in a covalent crystal, or where some moments had turned over by themselves. Holes on separate anions were mostly tried only with parallel spins, so their net spin is undecided.", "known_error": "Against 60 measured levels of pairs, most of them in Si and none a deep one in an oxide, this method's HSE06 missed by 0.09 eV on average and by at most 0.42, so close levels or spins may be in the wrong order, and 14 of the 60 came out metastable or at or beyond a band's edge. Against 18 measured binding energies HSE06 missed by 0.21 eV on average and by at most 0.74, nearly always binding too strongly. Other functionals' values weren't checked against measurements. Levels in wide-gap oxides and nitrides are probably less sure, since they move with the share of exact exchange. The large cell moved about 95% of r²SCAN's levels and bindings by 0.09 eV or less, though it tends to move a layered host's further. Searching 61 defects again, with three times the random moves, found a lower state in HSE06 for 5 of them, by 0.2 to 0.5 eV, and at 7 of 183 stable charges.", "definitions": "The two parts are nearest neighbours of their kinds of site, and an interstitial lies beside its partner or on an atom beside it. A binding energy is the separate parts' energy less the pair's, so it's positive where they attract. At a fixed charge the parts share it in the cheapest way that their counted states allow, which may leave a hole (h⁺) or an electron (e⁻) to the crystal. At a given Fermi level each has its own stable charge, and electrons come and go at that level. A neutral defect is the lowest of its neutral state and its charged ones with their carriers given to the crystal, at the band's edge or self-trapped. Each charge has the lowest sites, shape and spin that were found for it, so a level may join states on unlike sites. Levels are thermodynamic. Stable charges, structures and unlabelled values are HSE06's. A level at or just beyond an edge is of a localised state, and may lie inside the real gap, above all where HSE06's is too narrow. Another functional's values are for the same charges, from its own valence band, and may lie outside its own gap. They're left out where no such state was obtained in it, or its lowest isn't counted. A state isn't counted if a carrier has over 30% of its weight spread on the far half of the atoms, so shallow, hydrogen-like levels are missing, and such a donor or acceptor shows as charged across the gap. Nor is one in which the host breaks down at an extreme charge, by joining its anions with more holes than the parts bring or by further atoms leaving their sites, though most that have a milder charge's shape do count, as do most pairs with v_O at +2. Such states weren't searched in full. A state's energy is its cell's less the perfect cell's, with its electrons exchanged at the valence band's top and no reservoir for its atoms. Its nearest atoms are in Å from its middle. An atom's moment is the spin in its share of the cell, which can be a neighbour's dangling bond's. A small v is a vacancy.", "notes_with_values_in_HSE06_unless_they_name_another_method": [], "band_gap_eV": {"HSE06": 2.53, "PBE0": 3.21, "r2SCAN": 1.24}, "binding_energies": {"at_fixed_charge": [{"reaction": "Mg_Zn(0) + v_Zn(+1) → Mg_Zn–v_Zn(+1)", "binding_eV": {"HSE06": -0.01, "PBE0": 0.0, "r2SCAN": -0.04}}, {"reaction": "Mg_Zn(0) + v_Zn(0) → Mg_Zn–v_Zn(0)", "binding_eV": {"HSE06": -0.01, "PBE0": -0.01, "r2SCAN": -0.03, "r2SCAN_in_the_large_cell": -0.02}}, {"reaction": "Mg_Zn(0) + v_Zn(-1) → Mg_Zn–v_Zn(-1)", "binding_eV": {"HSE06": -0.01, "PBE0": -0.01, "r2SCAN": -0.02, "r2SCAN_in_the_large_cell": 0.0}}, {"reaction": "Mg_Zn(0) + v_Zn(-2) → Mg_Zn–v_Zn(-2)", "binding_eV": {"HSE06": 0.0, "PBE0": 0.0, "r2SCAN": 0.0, "r2SCAN_in_the_large_cell": 0.02}}], "by_fermi_level_in_HSE06": [{"fermi_level": "the valence band's top", "reaction": "Mg_Zn(0) + v_Zn(+1) → Mg_Zn–v_Zn(+1)", "binding_eV": {"HSE06": -0.01}}, {"fermi_level": "mid-gap", "reaction": "Mg_Zn(0) + v_Zn(-2) → Mg_Zn–v_Zn(-2)", "binding_eV": {"HSE06": 0.0}}, {"fermi_level": "the conduction band's bottom", "reaction": "Mg_Zn(0) + v_Zn(-2) → Mg_Zn–v_Zn(-2)", "binding_eV": {"HSE06": 0.0}}], "between_neutral_defects_in_HSE06": {"binding_eV": {"HSE06": -0.01}, "with_their_carriers_in_the_crystal": []}, "further_apart_in_r2SCAN": {"charge": -2, "about": "Some pairings beyond nearest neighbours, on the nearest pair's kinds of site, each relaxed once at its spin, with no search. A negative energy means that it's bound more strongly.", "pairings": [{"sites_apart_Å": 4.56, "energy_above_the_nearest_pair_eV": {"r2SCAN": -0.02}}, {"sites_apart_Å": 4.56, "energy_above_the_nearest_pair_eV": {"r2SCAN": 0.0}}, {"sites_apart_Å": 4.56, "energy_above_the_nearest_pair_eV": {"r2SCAN": 0.01}}, {"sites_apart_Å": 4.56, "energy_above_the_nearest_pair_eV": {"r2SCAN": 0.02}}]}}, "stable_charges_in_HSE06": [1, 0, -1, -2], "charge_transition_levels": [{"transition": "(+1/0)", "above_valence_band_eV": {"HSE06": 0.34, "PBE0": 0.71, "r2SCAN": -0.19}, "below_conduction_band_in_HSE06_eV": 2.19}, {"transition": "(0/-1)", "above_valence_band_eV": {"HSE06": 0.73, "PBE0": 1.1, "r2SCAN": 0.18, "r2SCAN_in_the_large_cell": 0.18}, "below_conduction_band_in_HSE06_eV": 1.8}, {"transition": "(-1/-2)", "above_valence_band_eV": {"HSE06": 1.09, "PBE0": 1.46, "r2SCAN": 0.56, "r2SCAN_in_the_large_cell": 0.55}, "below_conduction_band_in_HSE06_eV": 1.44}], "parts_alone": {"Mg_Zn": {"stable_charges_in_HSE06": [0], "charge_transition_levels": []}, "v_Zn": {"stable_charges_in_HSE06": [1, 0, -1, -2], "charge_transition_levels": [{"transition": "(+1/0)", "above_valence_band_eV": {"HSE06": 0.34, "PBE0": 0.71, "r2SCAN": -0.18}, "below_conduction_band_in_HSE06_eV": 2.19}, {"transition": "(0/-1)", "above_valence_band_eV": {"HSE06": 0.74, "PBE0": 1.11, "r2SCAN": 0.19, "r2SCAN_in_the_large_cell": 0.2}, "below_conduction_band_in_HSE06_eV": 1.79}, {"transition": "(-1/-2)", "above_valence_band_eV": {"HSE06": 1.09, "PBE0": 1.47, "r2SCAN": 0.57, "r2SCAN_in_the_large_cell": 0.58}, "below_conduction_band_in_HSE06_eV": 1.44}]}}, "states": [{"method": "HSE06", "charge": 2, "stable_for_fermi_levels_eV": null, "net_spin_μB": 4, "structure": "One Mg lies on a 4-fold site of Zn, with 4 O at 1.93 to 2.02 Å. A 4-fold site of Zn is empty, 3.29 Å from the Mg. Its largest moments, in μB, are 0.88 on O, 0.87 on O, 0.87 on O and 0.87 on O.", "energy_eV": {"HSE06": 4718.37}, "of_which_Kumagai_Oba_correction_eV": 0.41}, {"method": "HSE06", "charge": 1, "stable_for_fermi_levels_eV": [0.0, 0.34], "net_spin_μB": 3, "structure": "One Mg lies on a 4-fold site of Zn, with 4 O at 1.91 to 1.98 Å. A 4-fold site of Zn is empty, 3.17 Å from the Mg. Its largest moments, in μB, are 0.85 on O, 0.85 on O, 0.85 on O and 0.11 on O.", "energy_eV": {"HSE06": 4718.097}, "of_which_Kumagai_Oba_correction_eV": 0.008, "nearest_atoms": ["Mg 0.00 -0.92 1.29", "O 0.00 0.91 0.74", "O 1.62 -1.88 0.70", "O -1.61 -1.88 0.70", "O 0.00 -0.96 3.27", "O 0.00 -1.18 -1.99", "O 1.82 1.97 -2.00", "O -1.82 1.97 -2.00"], "next_state_found": {"method": "HSE06", "higher_by_eV": {"HSE06": 0.08}, "net_spin_μB": 3, "structure": "One Mg lies on a 4-fold site of Zn, with 4 O at 1.93 to 2.01 Å. A 4-fold site of Zn is empty, 3.27 Å from the Mg. Its largest moments, in μB, are 0.85 on O, 0.84 on O, 0.83 on O and 0.12 on O."}}, {"method": "HSE06", "charge": 0, "stable_for_fermi_levels_eV": [0.34, 0.73], "net_spin_μB": 2, "structure": "One Mg lies on a 4-fold site of Zn, with 4 O at 1.89 to 1.98 Å. A 4-fold site of Zn is empty, 3.21 Å from the Mg. Its largest moments, in μB, are 0.85 on O and 0.85 on O.", "energy_eV": {"HSE06": 4718.438}, "of_which_Kumagai_Oba_correction_eV": 0, "nearest_atoms": ["Mg 0.00 -0.93 1.31", "O 0.03 0.90 0.84", "O -1.61 -1.87 0.69", "O 1.62 -1.88 0.69", "O 0.00 -0.97 3.28", "O -1.68 1.90 -1.97", "O 1.83 1.99 -2.02", "O 0.00 -1.19 -2.02"], "next_state_found": {"method": "HSE06", "higher_by_eV": {"HSE06": 0.06}, "net_spin_μB": 2, "structure": "One Mg lies on a 4-fold site of Zn, with 4 O at 1.93 to 2.01 Å. A 4-fold site of Zn is empty, 3.27 Å from the Mg. Its largest moments, in μB, are 0.86 on O and 0.84 on O."}}, {"method": "HSE06", "charge": -1, "stable_for_fermi_levels_eV": [0.73, 1.09], "net_spin_μB": 1, "structure": "One Mg lies on a 4-fold site of Zn, with 4 O at 1.88 to 1.98 Å. A 4-fold site of Zn is empty, 3.24 Å from the Mg. Its largest moments, in μB, are 0.85 on O.", "energy_eV": {"HSE06": 4719.171}, "of_which_Kumagai_Oba_correction_eV": 0.337, "nearest_atoms": ["Mg 0.00 -0.94 1.32", "O 0.00 0.90 0.95", "O -1.61 -1.87 0.68", "O 1.61 -1.87 0.68", "O 0.00 -0.98 3.29", "O 1.74 1.93 -1.99", "O -1.75 1.94 -1.99", "O 0.00 -1.19 -2.03"], "next_state_found": {"method": "HSE06", "higher_by_eV": {"HSE06": 0.03}, "net_spin_μB": 1, "structure": "One Mg lies on a 4-fold site of Zn, with 4 O at 1.93 to 2.00 Å. A 4-fold site of Zn is empty, 3.20 Å from the Mg. Its largest moments, in μB, are 0.86 on O."}}, {"method": "HSE06", "charge": -2, "stable_for_fermi_levels_eV": [1.09, 2.53], "net_spin_μB": 0, "structure": "One Mg lies on a 4-fold site of Zn, with 4 O at 1.88 to 2.01 Å. A 4-fold site of Zn is empty, 3.18 Å from the Mg.", "energy_eV": {"HSE06": 4720.257}, "of_which_Kumagai_Oba_correction_eV": 1.036, "nearest_atoms": ["Mg -0.81 0.47 1.28", "O 0.81 -0.47 1.08", "O -2.44 -0.47 0.71", "O -0.82 2.35 0.72", "O -0.86 0.49 3.29", "O -0.98 0.57 -1.94", "O 2.60 0.57 -1.96", "O 0.81 -2.54 -1.97"]}], "search": {"charges_tried": [-4, -3, -2, -1, 0, 1, 2], "r2SCAN_relaxations_in_the_small_cell": 314, "r2SCAN_relaxations_in_the_main_cell": 17, "HSE06_relaxations": 19}, "host_crystal": {"lattice": "relaxed in r²SCAN", "primitive_cell_Å": ["3.2351 0.0000 0.0000", "-1.6176 2.8017 0.0000", "0.0000 0.0000 5.2112"], "atoms_Å": ["Zn 0.0000 1.8678 5.2096", "Zn 1.6176 0.9339 2.6040", "O 0.0000 1.8678 1.9767", "O 1.6176 0.9339 4.5823"], "static_permittivity_in_r2SCAN_xx_yy_zz": [8.8, 8.8, 9.7], "supercells": {"small": {"atoms": 72, "nearest_image_Å": 10}, "main": {"atoms": 140, "nearest_image_Å": 12.4, "matrix": [[2, 4, -1], [1, -3, -1], [-4, -3, -1]], "k_point": [0.23, -0.23, 0.25]}, "large": {"atoms": 280, "nearest_image_Å": 16}}}, "run_times": ["search of many r²SCAN relaxations, four at a time, in the small cell, 11 runs (71 to 72 atoms): 389 to 1,411 s each on 16 vCPUs (AMD EPYC).", "r²SCAN relaxation, in the main cell, 22 runs: 40 to 193 s each on 8 vCPUs (AMD EPYC).", "HSE06 band edges, in the primitive cell (4 atoms): 8 s on 32 vCPUs (AMD EPYC).", "r²SCAN band edges, in the primitive cell, 2 runs (4 atoms): 5 to 10 s each on 32 vCPUs (AMD EPYC).", "HSE06 relaxation, in the main cell, 20 runs: 5 to 26 s each on one H100.", "r²SCAN relaxation, in the large cell: 57 s on 32 vCPUs (AMD EPYC).", "r²SCAN relaxation, in the large cell, 4 runs: 6 to 10 s each on one H100.", "PBE0 relaxation, in the main cell, 5 runs: 5 to 12 s each on one H100.", "PBE0 band edges, in the primitive cell (4 atoms): 7 s on 32 vCPUs (AMD EPYC)."]}